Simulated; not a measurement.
{"material": "amorphous C₅₃Si₂₆N₁₄O₇ at 2.955 g/cm³", "nominal_atomic_percent": {"C": 53.0, "N": 14.0, "O": 7.0, "Si": 26.0}, "how_its_cells_were_made": "Learned potentials (NEPs) cooled 6 melts of about 100 atoms (starting temperature 4500 to 4800 K) at 10 to 40 K/ps, at the stated density. Of several coolings of each, the amorphous one of lowest energy was annealed by the learned potential PET-MAD. The amorphous ones were 3 from NEP89. VASP, in r²SCAN+rVV10 without spin, then relaxed each glass's atoms at 0 K. Springs hindered gas molecules from forming while it was hot, and O from bonding to C or H. The density is an input. So fast a quench leaves far more dangling bonds than a real film has, and the composition may really crystallise or unmix.", "cell": "Number 3 of 3. One cell's values scatter about the glass's.", "atoms_in_the_cell": {"C": 53, "N": 14, "O": 7, "Si": 26}, "structure": {"method": "A learned potential's quench, last relaxed in r²SCAN+rVV10 by our DFT code.", "cubic_cell_side_angstrom": 9.8, "positions_angstrom": {"C": [[7.78, 2.94, 4.89], [6.76, 6.97, 4.94], [1.18, 0.88, 0.32], [1.47, 4.62, 1.33], [9.79, 8.55, 1.64], [4.42, 8.97, 5.68], [8.93, 0.61, 4.56], [8.8, 3.67, 5.61], [5.36, 8.55, 0.04], [1.06, 9.17, 2.26], [9.25, 8.99, 0.46], [1.83, 8.79, 6.12], [2.21, 5.46, 4.94], [2.54, 1.32, 2.46], [1.68, 0.42, 1.59], [2.03, 5.72, 3.51], [4.48, 8.15, 2.31], [1.56, 5.95, 8.93], [7.93, 8.63, 9.59], [1.8, 2.57, 2.25], [2.69, 8.07, 8.91], [3.47, 7.85, 3.37], [1.68, 7.32, 8.22], [1.75, 5.81, 0.63], [6.59, 6.47, 6.29], [1.28, 7.64, 6.93], [5.04, 8.56, 8.36], [7.73, 5.62, 6.75], [7.95, 1.66, 4.41], [1.91, 1.74, 5.11], [3.02, 7.83, 0.44], [1.48, 4.7, 2.75], [3.26, 8.97, 6.66], [0.04, 0.25, 9.58], [1.53, 3.42, 3.31], [5.71, 7.49, 4.13], [5.77, 7.87, 2.78], [2.62, 6.76, 2.75], [1.83, 4.22, 5.52], [4.36, 7.64, 4.67], [4.28, 8.31, 0.95], [1.58, 3.18, 1.03], [8.27, 9.24, 3.96], [2.05, 3.74, 6.96], [8.64, 6.43, 7.67], [6.86, 7.98, 1.91], [1.72, 2.26, 9.62], [8.68, 5.17, 5.55], [6.68, 8.48, 0.6], [2.38, 6.85, 1.33], [2.56, 0.88, 3.98], [1.6, 3.12, 4.65], [3.59, 8.69, 7.98]], "N": [[7.11, 1.46, 8.76], [9.71, 1.35, 7.25], [9.09, 3.75, 8.55], [4.05, 1.84, 7.89], [4.93, 1.8, 0.6], [3.92, 4.2, 9.27], [6.13, 6.08, 9.02], [8.62, 5.68, 0.4], [4.55, 2.21, 5.4], [3.98, 5.91, 7.15], [5.01, 4.81, 4.69], [6.25, 3.27, 7.05], [5.27, 0.66, 3.28], [7.61, 9.29, 6.81]], "O": [[8.35, 2.71, 1.18], [7.15, 0.84, 1.69], [6.55, 3.8, 0.24], [7.05, 4.79, 2.99], [4.88, 3.14, 2.78], [9.02, 6.47, 3.19], [4.97, 5.41, 1.67]], "Si": [[7.72, 6.84, 9.2], [2.0, 8.93, 3.93], [8.54, 7.93, 2.67], [5.4, 4.62, 3.02], [8.42, 0.33, 8.28], [3.21, 2.31, 6.48], [5.78, 1.71, 7.61], [6.97, 0.62, 3.27], [8.08, 8.28, 5.53], [5.81, 3.37, 5.36], [0.6, 0.68, 5.85], [4.41, 1.68, 2.19], [6.79, 1.95, 0.56], [5.3, 4.93, 0.15], [7.89, 5.73, 4.04], [0.71, 2.68, 8.0], [5.88, 9.42, 6.92], [3.66, 2.46, 9.4], [8.23, 4.06, 0.4], [3.9, 5.96, 5.44], [7.85, 3.83, 7.18], [4.29, 0.7, 4.63], [5.38, 6.76, 7.65], [9.64, 5.44, 8.76], [2.92, 4.95, 8.08], [9.66, 6.76, 6.2]]}}, "density": {"method": "It's an input.", "g_per_cm3": 2.95}, "pressure": {"method": "The static pressure at that density, in r²SCAN+rVV10 by our DFT code.", "known_error": "It was within 1.5 GPa of VASP's in 19 films. It depends on the quench, and isn't a prediction of a deposited film's stress.", "gpa": 5.9}, "thermal_conductivity": {"method": "Calculated by the harmonic theory of Allen and Feldman, in r²SCAN+rVV10 without spin, by our plane-wave PAW DFT code. That relaxed the cell's atoms again at its volume, to 0.003 eV/Å, and found its force constants by perturbation theory, at 500 eV and the k-point (¼, ¼, ¼). They were interpolated to 4×4×4 wavevectors. The long-ranged forces of the Born charges are left out in this cell, where the filled and empty levels at that k-point, which may be a defect's, lie within 0.5 eV, and the levels there are smeared by 0.05 eV. A mode's diffusivity sums its couplings to the others by the heat flux, and we gave that sum's delta function a Gaussian's standard deviation of 2.2 meV, which is four spacings of the lower half of the modes. The modes have Bose–Einstein statistics, and the structure is frozen at every temperature. Anharmonicity, the long free paths of sound waves, any electrons' heat and a film's interfaces are left out.", "known_error": "It failed its check, and can read far too low. For 17 films of silicon nitride, silicon and carbon at room temperature, it gave a median 0.7 of the measured value, and 0.4 to 1.0 for eight in ten. It told them apart no better than one constant does. Hydrogenated silicon came out at a third of the measured value, and a bulk diamond-like carbon at under a tenth. Three carbon films read 0.8 to 1.5 at room temperature, and 0.4 to 0.9 at 100 K.", "cautions": ["Some of these results are doubtful; see the notes after them."], "at_300_k_w_per_m_k": 1.25, "along_x_y_and_z_at_300_k_w_per_m_k": [1.1, 1.11, 1.56], "by_temperature_w_per_m_k": {"100 K": 0.422, "150 K": 0.706, "200 K": 0.938, "250 K": 1.12, "300 K": 1.25, "400 K": 1.44, "500 K": 1.55, "600 K": 1.62}, "notes_on_the_results": {"cautions": ["In this cell, halving or doubling the Gaussian changes the value at 100 K by 16%."]}}, "notes_on_the_results": {"remarks": ["3 of the 6 melts ended with crystallites or stacked layers, and are left out."]}, "run_times": ["r²SCAN+rVV10 relaxation, perturbation theory and Allen–Feldman sums in our DFT code (100 atoms): 394 s on 16 vCPUs (AMD EPYC)."]}